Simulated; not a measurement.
{"formula": "AuCrO2", "space_group": "R-3m", "property": "altermagnetism and spin splitting", "method": {"name": "r²SCAN+U (U = 1 eV on Cr)", "program": "dft", "known_error": "Its classing of a given order agreed with a second analysis for all 137 antiferromagnets in our tests, so it is as sure as the calculated order and structure."}, "notes": ["The values leave out spin–orbit coupling.", "The remaining notes are on the crystal's structure and ground state.", "In our tests on oxides, the gap in r²SCAN with a U missed measured ones by 0.5 eV on average, and was about as often too wide as too narrow.", "With spin–orbit coupling a gap in r²SCAN+U is usually too narrow, so it needn't be nearer the real one than the gap without.", "r²SCAN+U can choose the wrong magnetic order, or give one to a crystal that really has none."], "values": {"is_altermagnet": false, "largest_spin_moment_within_a_sphere_μB": 2.48}, "structure": {"cell": {"a": 3.019, "c": 18.325}, "sites": [["Au", "3a", 0, 0, 0], ["Cr", "3b", 0, 0, 0.5], ["O", "6c", 0, 0, 0.1133]], "relaxed_in": "r²SCAN+U (U = 1 eV on Cr)", "starting_structure": "a calculated one from the Open Quantum Materials Database"}, "ground_state": {"method": "r²SCAN+U", "program": "dft", "energy_above_hull_meV_per_atom": 0, "magnetic_order": "antiferromagnetic"}, "notes_on_the_results": {"notes": ["In the calculated order, spins are parallel out to 6.04 Å, and opposed in all of the Cr–Cr pairs at 6.35 Å and in all at 7.03 Å. The real crystal's pattern can be another.", "It isn't an altermagnet, since a translation takes one spin's atoms to the other's, which makes the two spins' bands the same at every k-point. None of the orders that were searched is one."]}}